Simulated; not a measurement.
{"defect": "interstitial H", "place": "3.3 Å inside the electrode from interface 1", "stack": "monoclinic HfO₂(001) between TaN(001) electrodes", "series": ["Interstitial H, in a stack of monoclinic HfO₂(001) between TaN(001) electrodes, by its depth", "Interstitial H inside the electrode, for monoclinic HfO₂ between electrodes, by the electrode"], "model": "The clean cell has 310 atoms and an area of 132 Å², with sides of 11.5 and 11.6 Å. It repeats the electrode and the oxide with no vacuum, so it's a shorted capacitor with two interfaces, whose outer planes of metal are 19.0 Å apart. The electrode is 5 atomic planes of stoichiometric rock-salt TaN(001). It's strained by +3.4% and +2.0% in the plane, to fit the oxide, which has r²SCAN's lattice. The oxide has its exact formula, with no further oxygen for the electrode. From interface 1 to 2, its planes of 10 cations have 12, 18, 20, 20, 20, 19 and 11 O atoms before, between and after them. The electrode has drawn O outwards, so that the oxide's outer layers are rebuilt and have O vacancies of their own. The learned potential PET-MAD annealed its faces from 2200 K, with springs that kept the electrode whole and the layers from mixing. r²SCAN took the lowest of 2 such stacks, tried 28 local disturbances on it (none of the last round lowered it by over 0.06 eV), and relaxed its atoms and period. It is one model, and a real interface has many structures. ", "method": "Plane-wave PAW DFT, with waves that fade out about a cutoff of 510 eV and end at 561, a shifted 2×2×1 k-mesh and 0.2 eV of Gaussian smearing, extrapolated to none. The meta-GGA r²SCAN relaxed all the atoms. The screened hybrid HSE06, the meta-GGA LAK and the GGA PBEsol are single points on its structures. Each functional's last run had a search for lower electronic states, and a free spin unless a note says otherwise. A hybrid gives the oxide the widest gap of these, and is the least suited to the metal. The learned potential PET-MAD tried it in 14 voids of this region, and relaxed 26 more starts around the best. r²SCAN relaxed 5 of the resulting forms. Before r²SCAN's lowest form was chosen, another learned potential relaxed 64 distortions of the best so far, and r²SCAN relaxed 3 of the new forms that it gave. The lattice is the clean stack's. Every formation energy includes r²SCAN's step to a 4×4×1 mesh, which is +0.06 eV. The oxide's band edges are its bulk's in the same functional, lined up by the potential at its inner atoms. The cell is neutral, so any charge on the defect comes from the electrodes, whose Fermi level sets it. Every value is for this cell's 7.5 × 10¹³ defects per cm², with no correction to a lone defect. Inside the oxide that density favours smaller charges, lowers a positive defect's levels and raises a negative one's. No value has vibrations or temperature.", "known_errors": "Against 10 measured barriers for electrons, in stacks with stoichiometric interfaces, HSE06 was 1.34 eV off on average (42% of their size), mostly too low. That failed our check, as it did no better between like cases than predicting no change. Against 8 measured barriers for electrons, in stacks with oxidised interfaces, HSE06 was 0.80 eV off on average (25% of their size), mostly too low. That failed our check, as it did no better between like cases than predicting no change. A defect's shift of the barrier had the measured sign in 9 of 9 cases in HSE06, as a median over sites, though 7 of those medians were under 0.1 eV. No formation energy or size of a shift was checked. Where this model's barriers differ from a real gate's, a defect inside the oxide can take another charge there, and its energy differs by about its charge times that. In r²SCAN, doubling the cell's area (at one k-point) lowered the formation energies of charged defects inside the oxide by 0.07 to 0.21 eV in HfO₂ (four cases, averaging 3.5% of their mean size) and by 0.4 to 0.5 eV in SiO₂ (three, 23%). It moved two in amorphous Al₂O₃ by −0.1 and +0.7 eV, the second of which had rebuilt the small cell's glass, and two at an interface by up to 0.06 eV. A harder search, from other random starts, agreed within 0.02 eV in 22 of 23 sampled cases, and lowered one O vacancy in a glass by 1.4 eV (23%). Both used only PET-MAD. Further starts from another learned potential lowered 5 of 50 cases by over 0.1 eV, by a median of 0.4 eV (19%) and up to 4.8, and the method says whether this case had those. No search annealed, so a lower form can still be missed, above all in a glass.", "notes": ["In r²SCAN the bonding also changed over 5 Å from the defect (Ta24–N46), which is particular to this model, and the bands' shifts include that dipole.", "The clean oxide has filled states of its own in its gap, 0.5 eV under the Fermi level in r²SCAN.", "In HSE06, LAK, r²SCAN and PBEsol the program warned that some Bader basins are unstable, as they can be in a metal, so those atoms' charges are less sure."], "conventions": "A formation energy exchanges atoms with H₂ molecules. Edges and peaks count from the Fermi level, and the near atoms' places from the defect, with z rising through the oxide from interface 1 to 2. The barrier runs from the Fermi level to the oxide's conduction edge. The bands' shift fades towards a far electrode because the two are shorted. The barrier's shift follows that of the bands back to the nearer interface, and a positive one raises the electrode's effective work function.", "formation_energy_eV": {"HSE06": 0.75, "LAK": 0.82, "r²SCAN": 0.79, "PBEsol": 0.76}, "shift_of_that_barrier_eV": {"HSE06": 0.0, "LAK": 0.0, "r²SCAN": 0.0, "PBEsol": 0.0}, "agreement_of_the_functionals": {"formation_energy": "the same sign in all, with a spread of 0.07 eV, or 9% of its mean size", "shift_of_the_barrier": "within 0.02 eV of zero in all, with a spread of 0.00 eV"}, "relaxed_structure": {"r²SCAN": {"bonds_angstrom": {"H311": {"Ta86": 1.83, "Ta102": 1.84, "Ta74": 1.86, "Ta64": 2.42}}, "broken_bonds_angstrom": {"Ta24–N46": 2.84, "N70–Ta74": 2.96}, "largest_move_of_a_host_atom_angstrom": {"within 5 Å": 0.59, "beyond": 0.41}, "near_atoms_angstrom": {"H311": [0.0, 0.0, 0.0], "Ta86": [-1.38, 0.64, 1.03], "Ta102": [1.04, -1.11, 1.05], "Ta74": [0.68, 1.45], "N70": [1.02, -1.49, -1.11], "N92": [0.49, 1.82, 1.16], "N54": [-1.61, 1.15, -1.11], "N82": [-1.16, -1.65, 1.07], "Ta64": [-1.32, -1.74, -1.04], "Ta73": [3.05, -0.45, -0.91], "Ta50": [1.01, -0.66, -3.01], "Ta96": [2.61, 1.58, 1.16], "Ta126": [0.53, 3.1], "N30": [-1.13, -1.3, -3.1], "Ta34": [-1.33, 0.88, -3.23], "Ta116": [-1.25, -1.29, 3.13], "N62": [2.99, 1.8]}}}, "other_minima_without_the_electronic_search": {"r²SCAN": [{"eV_higher": 0.12, "bonded_to": "four Ta"}, {"eV_higher": 0.17, "bonded_to": "four Ta"}, {"eV_higher": 0.22, "bonded_to": "four Ta"}, {"eV_higher": 0.33, "bonded_to": "four Ta"}, {"eV_higher": 0.9, "bonded_to": "four Ta"}]}, "electrons": {"HSE06": {"oxide_edges_nearest_the_defect_in_the_clean_stack_eV": {"valence": -4.72}, "bader_charges": {"H311": -0.52, "Ta86": 1.95, "Ta102": 1.48, "Ta74": 1.8, "Ta64": 1.81}, "their_changes_from_the_clean_stack": {"Ta86": 0.18, "Ta102": 0.04, "Ta74": 0.02, "Ta64": -0.09}, "spin_on_the_near_atoms_muB": 0.0, "shift_of_the_oxide's_bands_eV_by_distance_from_that_interface": {"4 Å": 0.01, "7 Å": 0.01, "9 Å": 0.01, "12 Å": 0.01, "15 Å": 0.02}}, "LAK": {"oxide_edges_nearest_the_defect_in_the_clean_stack_eV": {"valence": -4.11, "conduction": 0.7}, "bader_charges": {"H311": -0.57, "Ta86": 2.02, "Ta102": 1.56, "Ta74": 1.88, "Ta64": 1.86}, "their_changes_from_the_clean_stack": {"Ta86": 0.19, "Ta102": 0.04, "Ta74": 0.06, "Ta64": -0.1}, "spin_on_the_near_atoms_muB": 0.0, "shift_of_the_oxide's_bands_eV_by_distance_from_that_interface": {"4 Å": 0.02, "7 Å": 0.02, "9 Å": 0.02, "12 Å": 0.02, "15 Å": 0.04}}, "r²SCAN": {"oxide_edges_nearest_the_defect_in_the_clean_stack_eV": {"valence": -3.93}, "bader_charges": {"H311": -0.53, "Ta86": 1.93, "Ta102": 1.46, "Ta74": 1.78, "Ta64": 1.78}, "their_changes_from_the_clean_stack": {"Ta86": 0.18, "Ta102": 0.05, "Ta74": 0.02, "Ta64": -0.08}, "spin_on_the_near_atoms_muB": 0.0, "shift_of_the_oxide's_bands_eV_by_distance_from_that_interface": {"4 Å": 0.01, "7 Å": 0.01, "9 Å": 0.01, "12 Å": 0.01, "15 Å": 0.03}}, "PBEsol": {"oxide_edges_nearest_the_defect_in_the_clean_stack_eV": {"valence": -3.5}, "bader_charges": {"H311": -0.48, "Ta86": 1.83, "Ta102": 1.37, "Ta74": 1.67, "Ta64": 1.69}, "their_changes_from_the_clean_stack": {"Ta86": 0.16, "Ta102": 0.06, "Ta74": 0.0, "Ta64": -0.07}, "spin_on_the_near_atoms_muB": 0.0, "shift_of_the_oxide's_bands_eV_by_distance_from_that_interface": {"4 Å": 0.01, "7 Å": 0.01, "9 Å": 0.01, "12 Å": 0.01, "15 Å": 0.02}}}, "run_times": ["survey of an interstitial's places with the learned potential PET-MAD (311 atoms): 213 s on 16 vCPUs (AMD EPYC).", "search of the defect's forms with the learned potential PET-MAD (311 atoms): 399 s on 16 vCPUs (Intel Xeon).", "relaxation with r²SCAN (310 atoms): 14 s on one H200.", "single point with r²SCAN, 3 runs (310 to 311 atoms): 575 to 1,690 s each on 32 vCPUs (AMD EPYC, AMD EPYC 9755).", "relaxation with r²SCAN, 8 runs (311 atoms): 759 to 1,982 s each on 32 vCPUs (AMD EPYC, AMD EPYC 9755, Intel Xeon).", "relaxations with a learned potential, and not DFT (311 atoms): 13 s on one shared H100.", "single point with r²SCAN (311 atoms): 100 s on one H100.", "relaxation with r²SCAN (310 atoms): 35 s on one H100.", "single point with HSE06 (310 atoms): 318 s on one H200.", "single point with HSE06 (311 atoms): 506 s on one H100.", "single point with LAK, 2 runs (310 to 311 atoms): 2,741 to 15,038 s each on 32 vCPUs (AMD EPYC, AMD EPYC 9755).", "single point with PBEsol, 2 runs (310 to 311 atoms): 1,035 to 2,315 s each on 32 vCPUs (AMD EPYC, Intel Xeon)."]}